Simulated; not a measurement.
{"formula": "Tm3U2O10", "space_group": "C2/m", "property": "effective masses", "method": {"name": "r²SCAN+U without spin–orbit coupling or phonons, as the bare bands' conductivity masses, averaged over each edge's carriers at 300 K", "program": "Our DFT code and BoltzTraP2 26.3.1"}, "notes": ["A carrier's mass is the harmonic mean over directions.", "The distance to the next band is the least at one k-point, among the states within 0.1 eV of the edge.", "A density-of-states mass is that of one band with both spins which would hold as many carriers.", "Real 4f levels, which are left out, can lie within the gap, and then take the place of a band edge.", "The moments are held in their order, which a real crystal may have lost at 300 K. Another order, even of nearly the same energy, can halve or double a heavy mass.", "Values are capped at 50 mₑ. A heavier mass is only rough, and the interpolation's noise can make it far too light.", "These masses can depend strongly on the U, and with the same U two codes differed by a quarter in one of our tests. Real carriers in such a crystal may hop as small polarons, which are left out.", "In reality an actinide's 5f bands are much changed by spin–orbit coupling and by correlation, which are left out, so the figures for any edge that is made of them are only a rough guide.", "Coordinates of k are in the reciprocal axes of the conventional cell.", "The remaining notes are on the crystal's structure and ground state.", "Tm is calculated as trivalent, with its 4f electrons held in the core, so their moment and levels are left out. Its PAW file is pslibrary's, regenerated with an added f projector that was set by agreement with VASP.", "Tm's empty 4f level may really lie below the conduction band, and narrow the gap.", "The ground state's moments on uranium are the spins alone, without the orbital moments that spin–orbit coupling brings. The real moments on uranium, and their order, may be quite different, or they may vanish.", "The ground state's band edges weren't searched for again with spin–orbit coupling, so its gap with that may be too wide. VASP's runs for spin–orbit coupling didn't start from the ground state's filling of the orbitals, and with a U they may have ended in others.", "In our tests on UO₂, CeO₂ and CeF₃, the gap in r²SCAN+U was about 1 to 3 eV too narrow (against the measured gaps in Chen and Kaltsoyannis, J. Phys. Chem. C 126, 11426, 2022; Lukens et al., Chemical Science, 2023; and Itoh et al., Journal of Luminescence, 2009).", "The ground state's values with spin–orbit coupling are our DFT code's without it, plus the changes that VASP finds in r²SCAN+U, since our DFT code can't add it with our PAW files that hold 4f electrons in the core.", "r²SCAN+U can choose the wrong magnetic order, or give one to a crystal that really has none."], "caution": "Some of these results are doubtful; see the notes after them.", "values": {"electron_mass_mₑ": 2.6, "electron_masses_by_direction_mₑ": {"normal to the ab plane": 1.4, "along b": 2.4, "along a": "over 50"}, "electron_density_of_states_mass_mₑ": 3.4, "effective_density_of_conduction_states_at_300_K_per_cm3": 1.6e+20, "conduction_bottom_at": "zone-boundary point k = (1, 0, 0)", "distance_to_the_next_conduction_band_of_its_spin_eV": 0.54, "distance_to_the_conduction_bottom_of_the_other_spin_eV": 0.93, "hole_mass_mₑ": 8.7, "hole_masses_by_direction_mₑ": {"at 3° from the normal to the ab plane": 4.6, "along b": 8.3, "at 3° from a": "over 50"}, "hole_density_of_states_mass_mₑ": 12, "effective_density_of_valence_states_at_300_K_per_cm3": 1e+21, "valence_top_at": "zone-boundary point k = (0.5, 0.5, 0)", "distance_to_the_next_valence_band_of_its_spin_eV": 1.38, "distance_to_the_valence_top_of_the_other_spin_eV": 1.37}, "structure": {"cell": {"a": 11.579, "b": 5.267, "c": 8.231, "beta": 133.39}, "sites": [["Tm", "2a", 0, 0, 0], ["Tm", "4i", 0.3966, 0, 0.5962], ["U", "4i", 0.1987, 0, 0.795], ["O", "4h", 0, 0.2387, 0.5], ["O", "8j", 0.1029, 0.2497, 0.8941], ["O", "8j", 0.2027, 0.2549, 0.2933]], "relaxed_in": "r²SCAN+U (U = 1 eV on uranium)", "starting_structure": "a guess, made by putting other elements into another crystal's structure, and relaxing or resizing it with learned potentials"}, "ground_state": {"method": "r²SCAN+U", "program": "our DFT code", "energy_above_hull_meV_per_atom": 5, "magnetic_order_without_4f_moments": "ferromagnetic", "kind_of_order_is_decided_in_this_method": false}, "notes_on_the_results": {"notes": ["Electrons, whose edge lies at the zone-boundary point k = (1, 0, 0): 1.40 mₑ normal to the ab plane, 2.39 along b and 300 along a, with a harmonic mean of 2.64. Their density-of-states mass, that of one band with both spins which would hold as many carriers as all their valleys do, is 3.37 mₑ. At the edge's own wavevector, the next band of its spin lies 0.86 eV higher. Among the states within 0.1 eV of the edge, that vertical distance falls to about 0.54 eV. The other spin's edge lies about 0.93 eV higher.", "Holes, whose edge lies at the zone-boundary point k = (0.5, 0.5, 0): 4.58 mₑ at 3° from the normal to the ab plane, 8.34 along b and 210 at 3° from a, with a harmonic mean of 8.74. Their density-of-states mass, that of one band with both spins which would hold as many carriers as all their valleys do, is 11.8 mₑ. At the edge's own wavevector, the next band of its spin lies 1.78 eV lower. Among the states within 0.1 eV of the edge, that vertical distance falls to about 1.38 eV. The other spin's edge lies about 1.37 eV lower.", "HSE06 puts the valence top at zone-boundary point k = (0.5, 0.5, −0.5), so the holes' masses may differ from these.", "The gap of these bands, 0.37 eV, is well under HSE06's, 1.60, so their edges may be other states than the real ones, or have other shapes.", "The remaining notes are on the crystal's structure and ground state.", "The magnetic order is undecided, since the lowest states are too close to rank with confidence."], "on_the_method": {"known_error": "We have no test on magnets or on bands as narrow as its holes', whose masses depend strongly on the functional and the U, and whose real carriers often hop as small polarons."}}, "run_times": {"this_property": ["Our DFT code, r²SCAN+U single point with band energies, 6 runs (15 atoms, 256 k-points, spin-polarised): from 74 s (bands at 258 k-points) to 1.7 min (bands at 82 k-points) on 16 vCPUs (Intel Xeon), summing to 8.8 min.", "BoltzTraP2, band interpolation and Boltzmann transport (15 atoms, 2 bands, 604 irreducible k-points): 5 s on 4 vCPUs (Intel Xeon).", "Together these used 2.4 vCPU-hours."]}}